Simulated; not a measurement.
{"formula": "BaRh2In5", "space_group": "Immm", "property": "surface energy and work function", "of": {"face": "(1 0 0)", "termination": "BaRh2In5, with BaRh2In5 at 2.21 Å beneath it as cut"}, "method": {"name": "r²SCAN on a slab", "program": "dft", "known_error": "In our r²SCAN tests, work functions were 0.2 eV too low on average and up to 0.7 (37 faces of 16 crystals), and five elements' mean surface energies within 21% of measurement; compounds' are untested."}, "notes": ["The surface stress is rough: in our test on one face of a metal, it went from 0.8 to 1.9 N/m with the mesh and the thickness.", "The slab is bare and stoichiometric. A learned potential (PET-OMat) chose its cut and starting positions, from which r²SCAN relaxed it. A reconstruction may have been missed, and no other thickness was tried."], "values": {"surface_energy_J_per_m2": 0.88, "work_function_eV": 3.75, "tensile_surface_stress_averaged_over_directions_N_per_m": 0.9, "outer_atoms_move_out_from_slab_middle_A": {"Rh": -0.24, "In": {"least": -0.07, "greatest": 0.23}, "Ba": -0.02}}, "structure": {"cell": {"a": 4.42, "b": 7.799, "c": 11.217}, "sites": [["Ba", "2a", 0, 0, 0], ["Rh", "4j", 0.5, 0, 0.2708], ["In", "2d", 0.5, 0, 0.5], ["In", "8l", 0, 0.1969, 0.3415]], "relaxed_in": "r²SCAN", "starting_structure": "a calculated one from the Alexandria database", "slab": {"atoms": 40, "thickness_A": 11.1, "surface_cell": {"a": 7.8, "b": 11.22, "gamma": 90.0}}}, "ground_state": {"method": "r²SCAN", "program": "dft", "energy_above_hull_meV_per_atom": 23, "magnetic_order": "none"}, "notes_on_the_results": {"notes": ["The cut breaks 13.7 In–In (3.13 to 3.23 Å), 9.1 Ba–In (3.69 Å), 9.1 Rh–In (2.81 Å), 4.6 Ba–Rh (3.76 Å) and 2.3 Ba–Ba (4.42 Å) bonds per nm², for the two new faces together."]}, "run_times": {"this_property": ["The learned potential PET-OMat, first guess at the structure, which DFT may not use (8 atoms): 9 s on 4 vCPUs (AMD EPYC).", "The learned potential PET-OMat, screening and relaxations of candidate slabs, 4 runs (at most 112 atoms): from 40 s (1 face) to 3.9 min (13 faces) on 16 vCPUs (Intel Xeon), summing to 6.1 min.", "r²SCAN relaxation in a fixed cell, 4 runs (cell with vacuum): from 32 s (16 atoms, 81 k-points, 5 steps) to 60 s (32 atoms, 30 k-points, 6 steps) on 16 vCPUs, summing to 2.9 min.", "r²SCAN single point, 8 runs: from 20 s (24 atoms, 65 k-points, cell with vacuum) to 1.8 min (16 atoms, 616 k-points) on 16 vCPUs, summing to 6.5 min.", "Together these used 4.1 vCPU-hours.", "These runs were for 4 cuts of its faces together."]}}